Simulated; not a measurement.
{"property": "migration barrier, by several methods", "host": "SiO2", "host_structure": "α-quartz", "defect": "interstitial H", "charge": 1, "unpaired_electrons": 0, "definition": "The highest point of the lowest path that was found on which the guest can travel without end in at least one direction, counted from the defect's lowest form (a form is a relaxed local minimum), at a fixed charge and spin. As for diffusion in equilibrium, the path needn't pass through that form, though a guest that starts there has to get out of it first. The guest may take a host atom's site while that atom stays beside it (within 3.3 Å for the lowest form, unless the path has a lower one, and about 4.7 Å on the way, or 0.3 Å more in the larger cell). It leaves out the energy to form the defect, and any trapping at others. That path is r²SCAN's, for travel along [0 0 1]. A rough first look in r²SCAN tried the charges +1 and −1. This one was taken as the lowest of those over part of the gap. It needn't be the stable one at a given Fermi level.", "in_every_method": "The structures are r²SCAN's, in fixed supercells on the host's r²SCAN lattice, and the other methods' values are at those. A method shares the doubts of those that it builds on. There is no zero-point, thermal or spin–orbit term, and the two functionals have no added dispersion term. The values are for supercells with no spin polarisation, and a state with opposite moments on two parts of the defect can be lower. A charged cell has a uniform background, and no correction, which would nearly cancel in a barrier.", "check_against_measurements": "The only measured barriers of interstitials in oxides were of H, Li and He in TiO₂, SnO₂ and In₂O₃. The methods agreed far better with each other than with those. The search can miss a lower form or path, which no later method would mend, and a measured barrier can include trapping or be along a harder direction.", "methods": [{"method": "r²SCAN", "program": "dft", "how": "Plane-wave PAW DFT, on the host's r²SCAN lattice, with the supercell fixed and all atoms free. Forms were relaxed from many starts and joined by climbing-image elastic bands, in r²SCAN at 420 eV, in 72 sites with one mean-value k-point. The search then went on from its low forms and hops in 243 sites with the Γ point. In all it took 70 relaxations and 41 bands in r²SCAN. r²SCAN's barrier is from single points on the deciding structures, at 520 eV with one mean-value k-point. Those runs were made earlier, and aren't among the times below.", "known_error": "It missed 5 measured barriers in oxides by 0.42 eV on average (at worst 1.16 too low).", "barrier_eV": 0.31}, {"method": "HSE06", "program": "dft", "how": "r²SCAN's value, plus the change from r²SCAN to HSE06 in self-consistent single points, in 72 sites at 520 eV with one mean-value k-point.", "known_error": "It missed 5 measured barriers in oxides by 0.44 eV on average (at worst 1.17 too low).", "barrier_eV": 0.31}, {"method": "RPA+ on r²SCAN's orbitals", "program": "dft", "how": "r²SCAN's value, plus the change from r²SCAN to exact exchange with random-phase correlation and a local short-range correction, evaluated once on r²SCAN's orbitals. That is for the whole cell of 72 sites at 500 eV, without the cores' correlation, at the one k-point (½, ½, 0).", "known_error": "It missed 5 measured barriers in oxides by 0.47 eV on average (at worst 1.16 too low). Another k-point moved its change by up to 0.24 eV in a test with a small gap, and by 0.03 or less in four others.", "barrier_eV": 0.41, "each_run_with_its_scf": ["7.1 minutes on 32 vCPUs, with 14 GiB", "7.2 minutes on 32 vCPUs, with 14 GiB"]}, {"method": "RPA+ on HSE06's orbitals", "program": "dft", "how": "HSE06's value, plus the change from HSE06 to exact exchange with random-phase correlation and a local short-range correction, evaluated once on HSE06's orbitals. That is for the whole cell of 72 sites at 500 eV, without the cores' correlation, at the one k-point (½, ½, 0).", "known_error": "It missed 5 measured barriers in oxides by 0.47 eV on average (at worst 1.16 too low). Other k-points moved its change by up to 0.05 eV in five hops in Si and Ge.", "barrier_eV": 0.4, "each_run_with_its_scf": ["8.0 minutes on 32 vCPUs, with 17 GiB", "8.2 minutes on 32 vCPUs, with 17 GiB"]}, {"method": "CCSD(T) embedded in RPA+", "program": "dft", "how": "The value in RPA+ on HSE06's orbitals, plus the change when coupled cluster with singles, doubles and perturbative triples replaces it for 40 electrons on and around 1 H, 5 O and 4 Si, in the same cell and at the same k-point. It keeps about 8 to 11 virtual natural orbitals for each occupied one, with an MP2 correction for more. The rest of the crystal stays in RPA+.", "known_error": "It missed 5 measured barriers in oxides by 0.46 eV on average (at worst 1.13 too low). A larger region or more virtual orbitals moved it by up to 0.03 eV in five simple closed-shell hops.", "barrier_eV": 0.4, "each_run_with_its_scf_and_rpa": ["18.6 minutes on 32 vCPUs, with 22 GiB", "17.3 minutes on 32 vCPUs, with 21 GiB"]}], "warnings_in_those_runs": {"correlation_precision": "With these settings, the correlated method runs partly below double precision."}, "structures": {"about": "r²SCAN's places in the smaller cell, in Å, of the atoms near the change, at the minimum and then at the saddle, where like atoms are paired by nearness. The saddle needn't lie beside the minimum, so the arrows needn't show a single hop, and an atom's periodic image may be nearer to the guest than the place that is shown. A star marks CCSD(T)'s region.", "unit_cell_ang": [[4.921, 0.0, 0.0], [-2.46, 4.262, 0.0], [0.0, 0.0, 5.416]], "supercell_ang": [[9.842, 0.0, 0.0], [-4.921, 8.523, 0.0], [0.0, 0.0, 10.833]], "atoms": ["H* 0.00 0.00 0.00 → 0.63 0.90 -0.95", "O* 0.88 -0.47 0.09 → 1.16 -0.01 -0.31", "O* 0.16 2.12 -1.60 → 0.15 1.87 -1.53", "O* -1.62 0.90 -0.20 → -1.89 0.96 -0.26", "Si* 2.06 0.53 0.89 → 2.16 0.66 0.89", "Si* 1.02 -1.84 -1.01 → 1.10 -1.55 -1.00", "Si* -1.29 2.34 -0.92 → -1.36 2.31 -0.92", "O* 1.11 1.60 1.57 → 1.15 1.67 1.60", "Si* 1.12 2.68 -2.79 → 1.14 2.56 -2.75", "O* 0.04 -1.40 -2.18 → 0.08 -1.34 -2.21", "O -1.91 -0.24 2.12 → -2.04 -0.18 2.12", "O 2.98 1.08 -0.28 → 3.31 1.39 0.07", "O 2.58 2.93 -2.14 → 2.55 2.80 -2.04", "Si -2.75 0.40 0.90 → -2.91 0.43 0.91", "O 1.19 1.58 -3.97 → 1.20 1.47 -3.93", "O 0.58 -3.12 -0.19 → 0.67 -2.59 0.12"]}, "run_times": ["r²SCAN single point, in the DFT code, 2 runs (73 atoms): 8 to 10 s each on 16 vCPUs (AMD EPYC).", "HSE06 single point, in the DFT code, 2 runs (73 atoms): 22 to 24 s each on 16 vCPUs (AMD EPYC).", "RPA+ single point on r²SCAN's orbitals, in the DFT code, 2 runs (73 atoms): 428 to 436 s each on 32 vCPUs (AMD EPYC).", "RPA+ single point on HSE06's orbitals, in the DFT code, 2 runs (73 atoms): 482 to 492 s each on 32 vCPUs (AMD EPYC).", "CCSD(T) within RPA+ single point on HSE06's orbitals, in the DFT code, 2 runs (73 atoms): 1,041 to 1,120 s each on 32 vCPUs (AMD EPYC)."]}